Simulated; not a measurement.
{"material": "amorphous Ga₉Si₆Te₅₇.₈Se₂₇.₂", "family": "chalcogenide glasses", "design": {"Ge": 0, "As": 0, "Sb": 0, "Si": 6, "Ga": 9, "chalcogens": {"Te": 68, "Se": 32}}, "nominal_atomic_percent": {"Ga": 9, "Si": 6, "Te": 57.8, "Se": 27.2}, "method": "A learned potential (a NEP fitted to r²SCAN-D3) cooled 16 melts of about 400 atoms from 1400 K at 0.5 K/ps in LAMMPS. The melts were cooled under 0.1 GPa, which was then released. The densities and neighbours are the potential's, at 300 K, over the 16 that stayed amorphous. The mean coordination counts an atom's neighbours, which lie within 1.18 times the sum of the covalent radii. The neighbours are counted in the same way. The rest are means over small cells, which the potential quenched faster. r²SCAN-D3 in the DFT code relaxed the atoms without spin, in a cell whose volume the potential had set, and HSE06 was run on the result. A gap lies between a cell's highest filled and lowest empty levels at Γ. The gap without tail states leaves about four orbitals per hundred atoms out of each band. The formation energy is from the elements' crystals, with no correction. The quench is many orders of magnitude faster than any real melt's, and the glass has no hydrogen or pores, so a deposited film may be denser or lighter. This composition may crystallise or unmix when it is really melted. In tests r²SCAN-D3 lowered the potential's resting cells by 20 to 75 meV/atom, so the potential's structures are approximate.", "check_against_measurements": {"summary": "This method's density was compared with 44 bulk chalcogenide glasses. It was 5% low on average and 12% low at worst, and a change between any two was off by 4.4% (root mean square). Between like glasses of one series it did no better than keeping the volume of an atom constant. The error follows the composition, for a reason that is unchecked. Ge–As–Se glasses with at most 25% Ge and at least 60% Se were 6 to 10% too light and GeS₂ 12%, while selenides with 33 to 40% Ge were within 2%, glasses with Ga within about 3%, and tellurides 0 to 5% too light. The number density is the same quantity over the known mean mass, so it has the same errors. No deposited film was compared, and nor was any gap, formation energy or coordination number.", "properties": {"density": {"bar": "met", "least_change_taken_as_resolved": "13%"}, "number density": {"bar": "met", "least_change_taken_as_resolved": "13%"}}}, "density_g_per_cm3": {"mean": 5.07, "standard_error": 0.008}, "atoms_per_nm3": {"mean": 29.587, "standard_error": 0.05}, "mean_coordination": {"mean": 2.49, "standard_error": 0.01}, "formation_energy_ev_per_atom": {"mean": -0.104, "standard_error": 0.006}, "r2scan_gap_ev": {"mean": 0.428, "standard_error": 0.043}, "r2scan_gap_without_tail_states_ev": {"mean": 1.017, "standard_error": 0.022}, "hse06_gap_ev": {"mean": 0.655, "standard_error": 0.068}, "hse06_gap_without_tail_states_ev": {"mean": 1.372, "standard_error": 0.032}, "each_glass_density_g_per_cm3": [5.019, 5.03, 5.124, 5.131, 5.077, 5.073, 5.08, 5.076, 5.089, 5.029, 5.053, 5.077, 5.034, 5.038, 5.106, 5.084], "neighbours": {"Ga": {"Ga": {"number": 0.003, "distance_angstrom": 2.837}, "Se": {"number": 2.991, "distance_angstrom": 2.43}, "Te": {"number": 1.007, "distance_angstrom": 2.638}}, "Si": {"Si": {"number": 0.005, "distance_angstrom": 2.334}, "Se": {"number": 3.487, "distance_angstrom": 2.287}, "Te": {"number": 0.508, "distance_angstrom": 2.538}}, "Se": {"Ga": {"number": 0.989, "distance_angstrom": 2.43}, "Si": {"number": 0.769, "distance_angstrom": 2.287}, "Se": {"number": 0.008, "distance_angstrom": 2.396}, "Te": {"number": 0.352, "distance_angstrom": 2.615}}, "Te": {"Ga": {"number": 0.157, "distance_angstrom": 2.638}, "Si": {"number": 0.053, "distance_angstrom": 2.538}, "Se": {"number": 0.166, "distance_angstrom": 2.615}, "Te": {"number": 1.898, "distance_angstrom": 2.863}}}, "small_cells": {"asked": 6, "relaxed": 6, "with_hse06": 6, "whose_relaxation_ended_early": 0, "with_crystalline_order": 0}, "run_times": ["a learned potential's quench at 0.5 K/ps in LAMMPS, 4 melts to a run, 4 runs (400 to 401 atoms): 4,727 to 5,988 s each on 4 vCPUs (AMD EPYC, Intel Xeon).", "a learned potential's quench of 6 small cells in LAMMPS (82 atoms): 277 s on 4 vCPUs (AMD EPYC).", "r²SCAN-D3 relaxation, 6 runs (79 to 82 atoms): 312 to 990 s each on 16 vCPUs (AMD EPYC, Intel Xeon).", "r²SCAN-D3 single point, 6 runs (79 to 82 atoms): 10 to 57 s each on 16 vCPUs (AMD EPYC, Intel Xeon).", "HSE06 single point, 6 runs (79 to 82 atoms): 27 to 80 s each on 16 vCPUs (AMD EPYC, Intel Xeon)."]}